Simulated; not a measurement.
{"formula": "Rb2SnAs2S6", "space_group": "P-3", "property": "effective masses", "method": {"name": "r²SCAN+rVV10 without spin–orbit coupling or phonons, as the bare bands' conductivity masses, averaged over each edge's carriers at 300 K", "program": "The DFT code and BoltzTraP2 26.3.1", "known_error": "In our tests against HSE06 with spin–orbit coupling, r²SCAN's mean masses were 8% off for the electrons of 12 semiconductors and 13% off for the holes of nine, which were mostly too light."}, "notes": ["A carrier's mass is the harmonic mean over directions.", "The distance to the next band is the least at one k-point, among the states within 0.1 eV of the edge.", "Coordinates of k are in the reciprocal axes of the conventional cell.", "The remaining notes are on the crystal's structure and ground state.", "The gap in r²SCAN+rVV10 is typically 20 to 30% too narrow, by our tests."], "values": {"electron_mass_mₑ": 0.45, "electron_masses_by_direction_mₑ": {"in the ab plane": 0.33, "along c": 1.8}, "electron_density_of_states_mass_mₑ": 0.56, "effective_density_of_conduction_states_at_300_K_per_cm3": 1.1e+19, "conduction_bottom_at": "Γ", "distance_to_the_next_conduction_band_eV": 1.42, "hole_mass_mₑ": 2.5, "hole_masses_by_direction_mₑ": {"in the ab plane": 1.7, "along c": 40}, "hole_density_of_states_mass_mₑ": 7.4, "effective_density_of_valence_states_at_300_K_per_cm3": 5.1e+20, "valence_top_at": "near k = (0.01, 0.1, 0.48)", "distance_to_the_next_valence_band_eV": 0.12}, "structure": {"cell": {"a": 6.742, "c": 7.421}, "sites": [["Rb", "2d", "1/3", "2/3", 0.394], ["Sn", "1a", 0, 0, 0], ["As", "2d", "1/3", "2/3", 0.93], ["S", "6g", 0.1316, 0.3361, 0.7776]], "relaxed_in": "r²SCAN+rVV10", "starting_structure": "a calculated one, made by putting other elements into a structure from the Materials Project or the Crystallography Open Database and relaxing it with the learned potential PET-OMat"}, "ground_state": {"method": "r²SCAN+rVV10", "program": "dft", "energy_above_hull_meV_per_atom": 0, "magnetic_order": "none"}, "run_times": {"this_property": ["r²SCAN+rVV10 single point with band energies, 2 runs (11 atoms, 36 k-points): 7 s (bands at 1 k-point) and 16 s (bands at 36 k-points) on 4 vCPUs (Intel Xeon).", "r²SCAN+rVV10 single point with band energies, 5 runs (11 atoms, 36 k-points): from 9 s (bands at 51 k-points) to 17 s (bands at 320 k-points) on 16 vCPUs (Intel Xeon), summing to 69 s.", "BoltzTraP2, band interpolation and Boltzmann transport (11 atoms, 3 bands, 540 irreducible k-points): 14 s on 4 vCPUs (Intel Xeon).", "Together these used 21 vCPU-minutes."]}}